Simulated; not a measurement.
{"formula": "La2SeSF2", "space_group": "P4mm", "property": "lattice thermal conductivity", "of": {"temperature_K": 300}, "method": {"name": "the phonons' Boltzmann equation with three-phonon, four-phonon and isotope scattering, and wave-like tunnelling between branches, on forces from r²SCAN", "program": "The DFT code, phono3py 4.13 and FourPhonon 1.3, with our own scripts for the force constants", "known_error": "In our test of r²SCAN near 300 K on 44 crystals that are bonded in three dimensions, it lay typically 13% above single crystals' measured values and 50% above polycrystals', and one in ten was off by a factor of 2."}, "notes": ["Se and S are ordered here on sites with like surroundings, over which a real sample may mix them at random. The conductivity is the ordered model's. Scattering by disorder is left out, so the disordered alloy's may be several times lower, above all where it mixes unlike masses.", "The conductivity is a mean over directions, for the perfect lattice as it is at 0 K, whether or not that survives to this temperature.", "The force constants were fitted to the forces in 156 randomly displaced supercells, with Born charges found by perturbation theory with r²SCAN.", "The strongest bonds set the cubic forces' share, which says little of a loosely held atom.", "The carriers' medians are weighted by the heat that each mode carries, and that of the free path needn't be the product of the other two. These medians follow whichever modes still carry the heat, so more scattering can raise them.", "Branches are counted from the lowest at each wavevector.", "The phonons' mesh has 2,025 wavevectors, and a listed mode's share of the heat is that of all its equivalent wavevectors together. The modes nearest Γ also stand for the longer waves that the mesh misses, so their shares, and those of the lowest frequencies, depend on the mesh.", "Tunnelling between branches is in the conductivity, and is left out of the shares of the heat and of the medians.", "An element's sites are numbered in the order in which the structure lists them.", "Wavevectors q are in the reciprocal axes of the conventional cell.", "The remaining notes are on the crystal's structure and ground state.", "The gap in r²SCAN is typically 20 to 30% too narrow, by our tests."], "values": {"conductivity_W_per_m_K": 3.4, "conductivity_by_axis_W_per_m_K": {"a": 3.6, "b": 3.6, "c": 3.1}, "isotopically_pure_conductivity_W_per_m_K": 3.4, "conductivity_in_100_nm_grains_W_per_m_K": 2.6, "conductivity_by_axis_within_one_100_nm_grain_W_per_m_K": {"a": 2.7, "b": 2.7, "c": 2.2}, "frequency_below_which_heat_is_carried_in_100_nm_grains_cm-1": {"50%": 69, "90%": 163}, "percent_of_heat_by_the_lowest_three_branches_in_100_nm_grains": 70, "lattice_thermal_diffusivity_mm2_per_s": 1.8, "isochoric_heat_capacity_MJ_per_m3_K": 1.94, "heat_carriers": {"median_free_path_nm": 21, "median_speed_km_per_s": 2.5, "median_lifetime_ps": 7.6, "percent_of_heat_capacity_that_carries_half_the_heat": 1.4}, "frequency_below_which_heat_is_carried_cm-1": {"50%": 59, "90%": 142}, "percent_of_heat_by_frequency_cm-1": {"0 to 25": 12, "25 to 50": 30, "50 to 75": 22, "75 to 100": 16, "100 to 125": 7, "125 to 150": 4, "150 to 175": 2, "175 to 200": 1, "200 to 225": 2, "over 225": 4}, "percent_of_heat_by_branch": {"1": 22, "2": 22, "3": 32, "4": 5, "5": 6, "6": 2, "7 to 18": 10}, "modes_that_carry_the_most_heat": [{"branch": 3, "at": "q = (1/15, 0, 0)", "equivalent_wavevectors": 4, "frequency_cm-1": 27, "speed_km_per_s": 5.0, "lifetime_ps": 47, "percent_of_heat": 4.7}, {"branch": 3, "at": "q = (1/15, 0, 1/9)", "equivalent_wavevectors": 8, "frequency_cm-1": 38, "speed_km_per_s": 4.9, "lifetime_ps": 22, "percent_of_heat": 3.6}, {"branch": 3, "at": "q = (0, 0, 1/9)", "equivalent_wavevectors": 2, "frequency_cm-1": 24, "speed_km_per_s": 4.6, "lifetime_ps": 60, "percent_of_heat": 2.4}, {"branch": 3, "at": "q = (1/15, 1/15, 1/9)", "equivalent_wavevectors": 8, "frequency_cm-1": 47, "speed_km_per_s": 4.9, "lifetime_ps": 16, "percent_of_heat": 2.2}, {"branch": 3, "at": "q = (1/15, 1/15, 0)", "equivalent_wavevectors": 4, "frequency_cm-1": 40, "speed_km_per_s": 5.0, "lifetime_ps": 26, "percent_of_heat": 2.2}, {"branch": 1, "at": "q = (1/15, 0, 1/9)", "equivalent_wavevectors": 8, "frequency_cm-1": 18, "speed_km_per_s": 2.4, "lifetime_ps": 54, "percent_of_heat": 2.0}, {"branch": 3, "at": "q = (2/15, 1/15, 1/9)", "equivalent_wavevectors": 16, "frequency_cm-1": 66, "speed_km_per_s": 4.6, "lifetime_ps": 7.6, "percent_of_heat": 1.6}, {"branch": 2, "at": "q = (1/15, 0, 1/9)", "equivalent_wavevectors": 8, "frequency_cm-1": 22, "speed_km_per_s": 2.8, "lifetime_ps": 25, "percent_of_heat": 1.3}], "heat_capacity_weighted_anharmonic_linewidth_percent_of_frequency": 2.5, "cubic_forces_at_classical_thermal_displacements_percent_of_harmonic": 15, "four_phonon_percent_of_heat_carrying_phonons_scattering": 5, "tunnelling_percent_of_conductivity": 5}, "structure": {"cell": {"a": 4.106, "c": 7.08}, "sites": [["La", "1a", 0, 0, 0], ["La", "1b", 0.5, 0.5, 0.4475], ["Se", "1a", 0, 0, 0.5746], ["S", "1b", 0.5, 0.5, 0.8783], ["F", "2c", 0.5, 0, 0.2232]], "relaxed_in": "r²SCAN", "starting_structure": "a calculated one from the Open Quantum Materials Database"}, "ground_state": {"method": "r²SCAN", "program": "dft", "energy_above_hull_meV_per_atom": 14, "magnetic_order": "none"}, "notes_on_the_results": {"notes": ["The conductivity would be 5% higher without four-phonon scattering, and 1% lower in the relaxation-time approximation.", "Our own correction for the longest sound waves, which phono3py's mesh samples poorly, gives 9% of the conductivity.", "The grains' walls are taken to scatter every phonon. The conductivity in grains includes 0.16 W/(m K) of tunnelling, which was calculated again with the walls' scattering added to the modes' widths. The values by axis within one grain include tunnelling.", "Tunnelling isn't calculated again for the mean values without four-phonon scattering and with one isotope of each element, but is held at 0.16 W/(m K).", "By the fitted force constants, the lowest optical mode at Γ is 84 cm⁻¹, moving the atoms mostly perpendicular to c, with 86% of its kinetic energy on La (55% on La1 and 31% on La2) and 12% on Se; and the lowest mode of the waves that double the cell, at Z, is 53 cm⁻¹, moving the atoms mostly perpendicular to c, with 74% of its kinetic energy on La (47% on La2 and 26% on La1) and 18% on Se. A mode can be low because its atoms are heavy, so these shares needn't show which atom is held most loosely.", "A separate calculation of its harmonic spectrum, by frozen waves, found no imaginary mode at its own wavevectors."]}, "run_times": {"this_property": ["Drawing of randomly displaced supercells: 1 s on 4 vCPUs (AMD EPYC).", "r²SCAN single point, 152 runs: from 9 s (18 atoms, 12 k-points) to 27 s (30 atoms, 12 k-points) on 4 vCPUs (AMD EPYC), summing to 44 min.", "r²SCAN single point, 8 runs: from 9 s (18 atoms, 48 k-points) to 19 s (30 atoms, 3×3×3 k-mesh) on 16 vCPUs (AMD EPYC), summing to 98 s.", "r²SCAN DFPT permittivity and Born charges with their ground state (6 atoms, 128 k-points, further k-points of its own for the field's response): 41 s on 4 vCPUs (AMD EPYC).", "phono3py and FourPhonon, phonon Boltzmann transport with three-phonon scattering and randomly sampled four-phonon processes, after a fit of force constants to given forces (6 atoms, 2,025 three-phonon q-points): 3.7 min on 16 vCPUs (AMD EPYC).", "Together these used 4.4 vCPU-hours."]}}